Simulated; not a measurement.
{"formula": "Fe0.254Pt0.746", "space_group": "Fm-3m", "property": "random alloy", "of": {"alloy": "Fe1-xPtx", "x": 0.746}, "method": {"name": "r²SCAN on a special quasirandom cell of 63 atoms, at 0 K and without the entropy of mixing", "program": "The DFT code, and icet 4.0 for the arrangement", "known_error": "In our tests on eight alloys of two metals, the mixing energy missed the measured or fitted one by 17 meV per atom on average, and by 48 in Cu–Au; but only one of those (Fe–V) had Cr, Fe or Co, and in other tests the formation energies of several compounds of these metals were 100 to 200 meV per atom off."}, "notes": ["The cell's spins were started in the ferromagnetic order that was found for Fe. No other start was tried, so a lower state may exist, and a real alloy's spins may be disordered. The mixing energy is taken from each end member's own lowest state, which for Pt has no moments.", "In our tests on metals, r²SCAN made strong magnets' moments 14% too large on average, and gave moments to many that have no magnetic order, which can also shift a mixing energy.", "Spin–orbit coupling is left out, though it is strong on Pt, and can change or remove the moments, and with them the order and any gap.", "The distances are means over each shared site's 12 nearest atoms.", "r²SCAN puts the magnetic metals Cr, Fe and Co too low in energy beside many of their compounds, so one that has been made can seem unstable, most of all where that element is among its competing phases. In our tests, the formation energies of CoSb, Co₂P, Zr₂Co, HfCo₂, FeGe, FeSi and Cr₃Si lay about 0.1 to 0.2 eV per atom above measured ones, but those of Pt's alloys with Cr or Fe (CrPt₃, FePt, FePt₃ and Fe₃Pt) lay about as far below."], "values": {"mixing_energy_meV_per_atom": -242.8, "interaction_parameter_eV_per_shared_site": -1.281, "formation_energy_eV_per_atom": -0.216, "net_spin_moment_μB_per_atom": 1.1, "mean_sizes_of_spin_moments_in_atomic_spheres_μB": {"Pt": 0.35, "Fe": 3.41}, "density_g_per_cm3": 18.0, "volume_Å3_per_atom": 14.73, "volume_above_vegards_law_percent": 2.0, "mean_nearest_neighbour_distances_Å": {"Fe–Fe": 2.83, "Fe–Pt": 2.7, "Pt–Pt": 2.78}}, "structure": {"cell": {"a": 3.891}, "sites": [[{"Fe": 0.254, "Pt": 0.746}, "4a", 0, 0, 0]], "relaxed_in": "r²SCAN", "starting_structure": "one between the relaxed Fe and Pt, both begun in the structure of Fe, which is a measured one from the Crystallography Open Database"}, "ground_state": {"method": "r²SCAN", "program": "dft", "energy_above_hull_meV_per_atom": 82}, "notes_on_the_results": {"notes": ["Among measured and predicted phases the hull is of FePt3 (Pm-3m) and FePt (P4/mmm), and lies 325 meV per atom below the end members in this structure, from which the mixing energy is taken.", "The mixing energy takes the end members on the cell's own k-points, and would be −242.7 meV per atom with them on their usual meshes. In our tests on small cells of metals, the k-points left errors of up to 4 meV per atom in the mixing energy.", "The structure is the supercell's average, in Fe's symmetry, and the atoms lie up to 0.27 Å from its sites. A learned potential took the relaxation's first steps, and DFT finished it.", "The formation energy is relative to fcc Pt and ferromagnetic bcc Fe."]}, "run_times": {"this_property": ["The learned potential PET-OMat, first guess at the structure, which DFT may not use (1 atom): 9 s on 4 vCPUs (AMD EPYC).", "r²SCAN single point, 9 runs: from 2 s (1 atom, 10×10×10 k-mesh, spin-polarised) to 3 s (4 atoms, 1,024 k-points, spin-polarised, light settings) on 4 vCPUs (AMD EPYC), summing to 24 s.", "r²SCAN relaxation, 7 runs (spin-polarised): from 3 s (1 atom, 14×14×14 k-mesh, 4 steps) to 14 s (2 atoms, 3,872 k-points, 5 steps) on 4 vCPUs (AMD EPYC), summing to 48 s.", "r²SCAN relaxation, 2 runs (spin-polarised): 7 s (4 atoms, 4,332 k-points, 6 steps) and 12 s (2 atoms, 8,664 k-points, 7 steps) on 16 vCPUs (AMD EPYC).", "r²SCAN single point with band energies, 2 runs (1 atom): 4 s (14×14×14 k-mesh, bands at 376 k-points) and 10 s (26×26×26 k-mesh, bands at 467 k-points, spin-polarised) on 4 vCPUs.", "The learned potential PET-MAD, first guess at the structure, which DFT may not use (1 atom): 16 s on 4 vCPUs (AMD EPYC).", "r²SCAN single point, 8 runs: from 2 s (1 atom, 3,456 k-points, light settings) to 74 s (1 atom, 7,560 k-points, spin-polarised) on 4 vCPUs, summing to 2.6 min.", "r²SCAN single point (63 atoms, 120 k-points, spin-polarised): 8.1 min on 16 vCPUs (AMD EPYC).", "r²SCAN relaxation, 2 runs (1 atom, 5 steps): 4 s (18×18×18 k-mesh) and 6 s (24×24×24 k-mesh) on 4 vCPUs.", "r²SCAN relaxation (63 atoms, 48 k-points, spin-polarised, 7 steps): 7.7 min on 16 vCPUs (AMD EPYC).", "The learned potential PET-OMat, relaxations of the shaken end members, with the choice of their supercell (63 atoms): 37 s on 4 vCPUs (AMD EPYC).", "icet and the learned potential PET-OMat, search for a special quasirandom structure, and its relaxation to start DFT from (63 atoms): 1.7 min on 4 vCPUs (AMD EPYC).", "Together these used 4.8 vCPU-hours.", "Its runs, timed or not, include those on its pure end members."]}}